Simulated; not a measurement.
{"formula": "LaCoAl6", "space_group": "P4/mmm", "property": "plasma frequency and Fermi velocity", "method": {"name": "r²SCAN", "program": "The DFT code and BoltzTraP2 26.3.1", "known_error": "In our tests on 28 metals, its plasma frequencies missed the measured ones by 13% in the median and were mostly too high, most of all in the magnets Fe and FeSn, at 1.7 and 2.6 times the measured."}, "notes": ["BoltzTraP2 interpolated the bands from 354 irreducible k-points. The sums over the Fermi surface are at 300 K, without spin–orbit coupling. The plasma frequency is Drude's, unscreened. All electrons are taken to have one mean free path λ, which isn't calculated. Correlations that make electrons heavier are left out.", "The remaining notes are on the crystal's structure and ground state.", "r²SCAN puts the magnetic metals Cr, Fe and Co too low in energy beside many of their compounds, so one that has been made can seem unstable, most of all where that element is among its competing phases."], "structure": {"cell": {"a": 4.204, "c": 8.38}, "sites": [["La", "1a", 0, 0, 0], ["Co", "1b", 0, 0, 0.5], ["Al", "2h", 0.5, 0.5, 0.1499], ["Al", "4i", 0, 0.5, 0.3452]], "relaxed_in": "r²SCAN", "starting_structure": "a calculated one from the Alexandria database"}, "values": {"plasma_frequency_eV": 4.27, "rms_fermi_velocity_1e5_m_per_s": 5.57, "resistivity_times_mean_free_path_1e-16_ohm_m2": 16.2, "lowest_plasma_frequency_eV": 3.58, "highest_plasma_frequency_eV": 4.58, "resistivity_times_mean_free_path_along_best_axis_1e-16_ohm_m2": 14.3, "resistivity_times_mean_free_path_along_worst_axis_1e-16_ohm_m2": 22.2}, "ground_state": {"method": "r²SCAN", "program": "dft", "energy_above_hull_meV_per_atom": 59, "magnetic_order": "none"}, "notes_on_the_results": {"notes": ["The plasma frequency is 4.58 eV in the ab plane and 3.58 along c, with a root mean square of 4.27. On their own k-mesh, these sums have 0.42 states per eV and atom at the Fermi level.", "The resistivity times λ is 14.3 × 10⁻¹⁶ Ω m² in the ab plane and 22.2 along c, with a harmonic mean of 16.2."]}, "run_times": {"this_property": ["r²SCAN single point with band energies, 2 runs (8 atoms, 294 k-points): 12 s (bands at 140 k-points) and 13 s (bands at 60 k-points) on 4 vCPUs (AMD EPYC).", "r²SCAN single point with band energies, 3 runs (8 atoms, 294 k-points): from 8 s to 10 s (both of those: bands at 320 k-points) on 16 vCPUs (AMD EPYC), summing to 27 s.", "BoltzTraP2, band interpolation and Boltzmann transport, 3 runs (8 atoms, 4 bands): from 5 s (60 irreducible k-points) to 7 s (354 irreducible k-points) on 4 vCPUs (AMD EPYC), summing to 19 s.", "Together these used 10 vCPU-minutes."]}}